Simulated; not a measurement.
{"material": "amorphous Al₀.₇Ca₀.₃O₁.₃₅ on SiGe₃", "family": "amorphous insulators on silicon, germanium and other cubic channels", "design": {"channel": "SiGe3", "host": "Al", "guest": "Ca", "share": 0.3, "nitrogen": 0}, "what": "one periodic stack of amorphous Al₀.₇Ca₀.₃O₁.₃₅ and SiGe₃(001), with two interfaces", "formula": "Al42Ca18Ge64O97Si24", "method": "A stack is periodic, with two abrupt interfaces on SiGe₃(001), and has no native oxide, interlayer, hydrogen or fixed charge. The insulator has just enough extra anions to take the electrons of the faces' cut bonds. The channel is an unstrained, ordered cell of eight atoms, and not a random alloy. The insulator was melted and quenched between the faces by the learned potential PET-MAD, with every mass set to 25 u, under restraints that keep the channel whole, its back bonds free of anions, the anions apart and the film unpolarised. Then r²SCAN relaxed it for up to about eight steps at one k-point, with the channel's inner planes held, and lined up the two sides by the potentials at their atoms. The insulator's edges are medians over 6 cells of the glass alone, which PET-MAD quenched and r²SCAN relaxed. They are from PBE0 with 1/ε∞ of exact exchange, in one snapshot of PET-MAD's zero-point and 300 K vibrations. The channel's edges are HSE06's at r²SCAN's lattice, with the valence edge raised as spin–orbit coupling raises r²SCAN's. The code is our DFT code, but for the channel's lattice and spin–orbit shift and the glass's ε∞, which are VASP's.", "check_against_measurements": {"summary": "This method failed its check, against internal photoemission from one group on 12 channels and photoemission from seven groups on silicon. Between channels, a change in the insulator's conduction edge over the channel's valence edge was 0.68 eV off (root mean square), where 0.5 was allowed and predicting no change gives 0.70. A change of insulator was 0.69 eV off for electrons, against 0.64, and 0.87 for holes, against 0.92. Without silica, both were about twice as far off as predicting no change. Against internal photoemission, the conduction edges of insulators other than silica lay 0.5 eV too low on silicon, on average, and 0.5 eV too high on germanium. Barriers for holes were 0.7 eV too high on average, and Al₂O₃'s and HfO₂'s on silicon 0.9 to 2.3 eV too high. Nine of the alloy channels weren't compared, SiGe among them. The channel's gap, which the barrier for electrons subtracts, is unchecked, as are the density, the permittivity and the bonds.", "properties": {}}, "caveats": ["The potential feels no long-range field, and it sets where the ions near the interface end up, and so the interface's dipole. Melting eight pairs again in r²SCAN moved their mean barriers by up to 0.7 eV, and the standard errors leave that out.", "A stack has a gap if r²SCAN gives it over 0.3 eV at its one k-point. The others are averaged in, and the mean is unsound if they are the majority.", "By our own rule, a cell is partly crystallised if its cations' strongest Bragg peak is over half a perfect crystal's. Glassy ones have 0.15 to 0.4 of it, and some lie between.", "The hybrid's gaps of these glasses can miss those of real films by about 2 eV either way. Silica's is 9.9 eV against a measured 8.9 (Afanas'ev and Stesmans, 2000)."], "this_stack": {"electron_barrier_ev": 3.149, "hole_barrier_ev": 2.901, "r2scan_gap_at_one_k_point_ev": 0.251}, "mean_of_all_stacks": {"electron_barrier_ev": 2.536, "hole_barrier_ev": 3.516, "percent_with_a_gap": 80.0}, "partly_crystallised": false, "strongest_bragg_peak_of_the_cations": 0.156, "mean_atom_of_the_channel_faces": {"bonds_to_insulator_anions": 1.938, "bonds_to_insulator_cations": 0.0, "bonds_along_the_face": 0.125, "share_with_under_four_bonds": 0.0}, "largest_force_left_ev_angstrom": 0.063, "quench_ps": 13.8, "structure_from_learned_potential": {"lattice_angstrom": [[11.229, 0.0, 0.0], [0.0, 11.229, 0.0], [0.0, 0.0, 32.55]], "sites_fractional": [["Ge", 0.9721, 0.9632, 0.4295], ["Ge", 0.2791, 0.2826, 0.4241], ["Ge", 0.9852, 0.4864, 0.4249], ["Ge", 0.2867, 0.7813, 0.4294], ["Ge", 0.5048, 0.9851, 0.4268], ["Ge", 0.7725, 0.2772, 0.4309], ["Ge", 0.5128, 0.478, 0.4335], ["Ge", 0.792, 0.8053, 0.4325], ["Ge", 0.3819, 0.1253, 0.3863], ["Ge", 0.3917, 0.6248, 0.3908], ["Ge", 0.8745, 0.1218, 0.3891], ["Ge", 0.8691, 0.6359, 0.3889], ["Si", 0.1317, 0.3843, 0.3833], ["Si", 0.1307, 0.8769, 0.3874], ["Si", 0.6378, 0.3796, 0.3843], ["Si", 0.6409, 0.8782, 0.384], ["Si", 0.2503, 0.0032, 0.3455], ["Si", 0.2579, 0.5092, 0.3455], ["Si", 0.7528, 0.0065, 0.3435], ["Si", 0.7532, 0.5075, 0.3444], ["Ge", 0.0037, 0.2497, 0.3459], ["Ge", 0.0055, 0.7509, 0.3456], ["Ge", 0.5075, 0.2533, 0.3448], ["Ge", 0.5085, 0.7517, 0.3454], ["Ge", 0.1264, 0.1236, 0.3019], ["Ge", 0.3736, 0.3764, 0.3019], ["Ge", 0.1264, 0.6236, 0.3019], ["Ge", 0.3736, 0.8764, 0.3019], ["Ge", 0.6264, 0.1236, 0.3019], ["Ge", 0.8736, 0.3764, 0.3019], ["Ge", 0.6264, 0.6236, 0.3019], ["Ge", 0.8736, 0.8764, 0.3019], ["Ge", 0.0014, 0.9986, 0.2578], ["Ge", 0.2486, 0.2514, 0.2578], ["Ge", 0.0014, 0.4986, 0.2578], ["Ge", 0.2486, 0.7514, 0.2578], ["Ge", 0.5014, 0.9986, 0.2578], ["Ge", 0.7486, 0.2514, 0.2578], ["Ge", 0.5014, 0.4986, 0.2578], ["Ge", 0.7486, 0.7514, 0.2578], ["Ge", 0.3736, 0.1236, 0.2147], ["Ge", 0.3736, 0.6236, 0.2147], ["Ge", 0.8736, 0.1236, 0.2147], ["Ge", 0.8736, 0.6236, 0.2147], ["Si", 0.1264, 0.3764, 0.2146], ["Si", 0.1264, 0.8764, 0.2146], ["Si", 0.6264, 0.3764, 0.2146], ["Si", 0.6264, 0.8764, 0.2146], ["Si", 0.2486, 0.9986, 0.1725], ["Si", 0.2486, 0.4986, 0.1725], ["Si", 0.7486, 0.9986, 0.1725], ["Si", 0.7486, 0.4986, 0.1725], ["Ge", 0.0014, 0.2514, 0.1725], ["Ge", 0.0014, 0.7514, 0.1725], ["Ge", 0.5014, 0.2514, 0.1725], ["Ge", 0.5014, 0.7514, 0.1725], ["Ge", 0.1264, 0.1236, 0.1294], ["Ge", 0.3736, 0.3764, 0.1294], ["Ge", 0.1264, 0.6236, 0.1294], ["Ge", 0.3736, 0.8764, 0.1294], ["Ge", 0.6264, 0.1236, 0.1294], ["Ge", 0.8736, 0.3764, 0.1294], ["Ge", 0.6264, 0.6236, 0.1294], ["Ge", 0.8736, 0.8764, 0.1294], ["Ge", 0.0023, 0.003, 0.0833], ["Ge", 0.247, 0.2511, 0.0834], ["Ge", 0.0074, 0.4954, 0.0854], ["Ge", 0.2467, 0.7496, 0.0832], ["Ge", 0.5046, 0.9953, 0.0848], ["Ge", 0.7445, 0.2517, 0.0837], ["Ge", 0.5012, 0.4996, 0.0813], ["Ge", 0.7447, 0.7504, 0.0868], ["Ge", 0.3757, 0.116, 0.0426], ["Ge", 0.3572, 0.6133, 0.0354], ["Ge", 0.8671, 0.1242, 0.0397], ["Ge", 0.8713, 0.6239, 0.0473], ["Si", 0.1377, 0.3874, 0.0391], ["Si", 0.1322, 0.8825, 0.0396], ["Si", 0.6282, 0.3747, 0.037], ["Si", 0.6286, 0.8703, 0.0411], ["Si", 0.2713, 0.9895, 0.9954], ["Si", 0.3286, 0.4685, 0.978], ["Si", 0.7689, 0.9697, 0.9998], ["Si", 0.7777, 0.4877, 0.002], ["Ge", 0.9871, 0.2743, 0.0016], ["Ge", 0.9792, 0.7672, 0.005], ["Ge", 0.4901, 0.2445, 0.9969], ["Ge", 0.4763, 0.7697, 0.9967], ["O", 0.894, 0.4971, 0.5748], ["O", 0.2397, 0.0758, 0.5314], ["Al", 0.1207, 0.6565, 0.4993], ["O", 0.698, 0.0983, 0.8823], ["O", 0.594, 0.512, 0.8929], ["Al", 0.9555, 0.4158, 0.8604], ["Al", 0.08, 0.5373, 0.687], ["Al", 0.5113, 0.403, 0.8615], ["O", 0.0224, 0.9045, 0.8839], ["O", 0.7251, 0.3215, 0.9223], ["Ca", 0.2786, 0.9833, 0.7503], ["Al", 0.5534, 0.5602, 0.7749], ["Al", 0.4841, 0.8111, 0.6904], ["Al", 0.5393, 0.0545, 0.6413], ["Al", 0.6123, 0.1477, 0.5037], ["O", 0.0464, 0.5426, 0.4694], ["O", 0.6037, 0.2869, 0.8445], ["Al", 0.7343, 0.4716, 0.917], ["O", 0.6712, 0.4732, 0.7614], ["O", 0.8012, 0.8346, 0.5551], ["Al", 0.6952, 0.7081, 0.6925], ["O", 0.7008, 0.1136, 0.5493], ["Ca", 0.8927, 0.7376, 0.9021], ["O", 0.0696, 0.6606, 0.8783], ["Ca", 0.7523, 0.2996, 0.7838], ["O", 0.8727, 0.5134, 0.8946], ["Al", 0.9617, 0.8353, 0.5528], ["Al", 0.5938, 0.2715, 0.674], ["O", 0.4142, 0.0704, 0.6063], ["O", 0.4948, 0.981, 0.8983], ["Al", 0.786, 0.0408, 0.7488], ["O", 0.8841, 0.8913, 0.9813], ["O", 0.4314, 0.5598, 0.7413], ["O", 0.3214, 0.5004, 0.6053], ["Ca", 0.4284, 0.5416, 0.6701], ["O", 0.2246, 0.228, 0.4698], ["Ca", 0.0166, 0.419, 0.5276], ["Al", 0.9566, 0.1093, 0.5854], ["Al", 0.5155, 0.1008, 0.7463], ["O", 0.6041, 0.8227, 0.7252], ["O", 0.3898, 0.1897, 0.7588], ["Al", 0.2443, 0.4779, 0.8793], ["O", 0.5911, 0.0341, 0.4669], ["Al", 0.0486, 0.1695, 0.7603], ["O", 0.4512, 0.9342, 0.6631], ["O", 0.446, 0.4698, 0.537], ["Ca", 0.3136, 0.2513, 0.6936], ["Ca", 0.9757, 0.9477, 0.8154], ["Al", 0.3757, 0.6151, 0.8333], ["O", 0.2764, 0.8393, 0.8904], ["Ca", 0.2586, 0.6557, 0.7562], ["O", 0.2164, 0.4584, 0.6806], ["Al", 0.3137, 0.206, 0.5133], ["O", 0.0643, 0.172, 0.706], ["Al", 0.7893, 0.9534, 0.6526], ["O", 0.4827, 0.501, 0.8197], ["O", 0.7028, 0.2464, 0.4764], ["O", 0.9992, 0.9883, 0.5497], ["O", 0.2664, 0.3146, 0.5487], ["O", 0.6504, 0.9575, 0.6244], ["O", 0.2344, 0.4735, 0.9397], ["O", 0.3578, 0.3559, 0.8722], ["Al", 0.7122, 0.9637, 0.5731], ["O", 0.2446, 0.5302, 0.8245], ["O", 0.0782, 0.5609, 0.7409], ["O", 0.712, 0.7627, 0.4747], ["O", 0.4696, 0.354, 0.6638], ["O", 0.6468, 0.3595, 0.5587], ["O", 0.3944, 0.3757, 0.4437], ["O", 0.7299, 0.5598, 0.9619], ["Ca", 0.2993, 0.3409, 0.7986], ["Al", 0.0109, 0.6574, 0.8267], ["O", 0.1193, 0.0474, 0.7822], ["Ca", 0.0203, 0.0187, 0.9407], ["Ca", 0.0337, 0.5103, 0.9418], ["O", 0.1087, 0.7786, 0.8129], ["O", 0.1069, 0.3121, 0.7753], ["Al", 0.3207, 0.9795, 0.6392], ["O", 0.6119, 0.7091, 0.792], ["Al", 0.7184, 0.243, 0.5836], ["O", 0.0099, 0.701, 0.958], ["O", 0.8573, 0.2993, 0.8475], ["O", 0.4959, 0.7485, 0.9384], ["O", 0.2321, 0.873, 0.6171], ["O", 0.1018, 0.3973, 0.8821], ["O", 0.0928, 0.6866, 0.6715], ["Al", 0.0888, 0.0734, 0.5171], ["O", 0.5127, 0.1802, 0.9484], ["Ca", 0.4071, 0.9655, 0.5457], ["O", 0.2426, 0.7193, 0.4746], ["O", 0.0172, 0.7633, 0.5101], ["O", 0.8184, 0.9002, 0.7711], ["O", 0.6039, 0.5025, 0.4747], ["O", 0.3702, 0.8036, 0.7279], ["Al", 0.7647, 0.4761, 0.7174], ["O", 0.996, 0.7673, 0.5988], ["O", 0.7137, 0.3275, 0.6993], ["O", 0.7398, 0.5636, 0.6734], ["O", 0.9819, 0.505, 0.8158], ["Al", 0.1008, 0.0644, 0.6692], ["O", 0.392, 0.8895, 0.4478], ["O", 0.0413, 0.2044, 0.5459], ["O", 0.8465, 0.018, 0.6068], ["O", 0.5338, 0.1311, 0.6926], ["O", 0.4583, 0.514, 0.9634], ["Al", 0.1617, 0.2349, 0.5858], ["O", 0.5499, 0.6955, 0.6642], ["Ca", 0.8072, 0.6505, 0.6063], ["O", 0.7993, 0.8018, 0.665], ["O", 0.349, 0.3242, 0.984], ["O", 0.8946, 0.3707, 0.4469], ["Al", 0.9437, 0.4041, 0.6122], ["O", 0.1773, 0.5509, 0.5332], ["O", 0.0339, 0.2239, 0.9526], ["Al", 0.3018, 0.4809, 0.552], ["Al", 0.2186, 0.4127, 0.6298], ["Al", 0.4, 0.8729, 0.9182], ["Al", 0.7659, 0.7496, 0.7835], ["Ca", 0.9509, 0.7847, 0.7117], ["Al", 0.493, 0.8094, 0.7695], ["Al", 0.0992, 0.8078, 0.6357], ["O", 0.9702, 0.4449, 0.6632], ["Ca", 0.2289, 0.25, 0.9299], ["Al", 0.6792, 0.7672, 0.5273], ["O", 0.8943, 0.1422, 0.7678], ["O", 0.8678, 0.7284, 0.8263], ["Al", 0.0171, 0.4405, 0.7676], ["Ca", 0.5552, 0.068, 0.8344], ["O", 0.3722, 0.8936, 0.975], ["O", 0.2535, 0.0529, 0.6811], ["O", 0.2672, 0.2637, 0.6266], ["O", 0.0383, 0.9222, 0.6701], ["O", 0.3869, 0.7424, 0.8052], ["O", 0.8675, 0.2585, 0.6043], ["Al", 0.7332, 0.249, 0.8763], ["O", 0.6958, 0.006, 0.9601], ["O", 0.7998, 0.6734, 0.7376], ["O", 0.8933, 0.4061, 0.9863], ["O", 0.4747, 0.9696, 0.7766], ["O", 0.6215, 0.201, 0.625], ["Ca", 0.4517, 0.3021, 0.5911], ["O", 0.0423, 0.0445, 0.4675], ["O", 0.3668, 0.597, 0.8866], ["O", 0.7995, 0.0481, 0.6951], ["O", 0.0795, 0.1267, 0.6192], ["Ca", 0.8889, 0.249, 0.687], ["Al", 0.4876, 0.5982, 0.9206], ["Al", 0.5974, 0.4905, 0.5309], ["O", 0.8897, 0.399, 0.7413], ["Al", 0.1406, 0.8031, 0.8697], ["O", 0.6568, 0.1161, 0.7695], ["O", 0.5908, 0.8901, 0.5438], ["O", 0.4639, 0.1718, 0.5201], ["Al", 0.6014, 0.0709, 0.9248], ["O", 0.0936, 0.3789, 0.5978], ["O", 0.2142, 0.0542, 0.956], ["O", 0.6611, 0.6259, 0.5478]]}, "structure_after_r2scan": {"lattice_angstrom": [[11.229, 0.0, 0.0], [0.0, 11.229, 0.0], [0.0, 0.0, 32.55]], "sites_fractional": [["Ge", 0.9659, 0.9569, 0.4326], ["Ge", 0.2744, 0.2771, 0.4257], ["Ge", 0.9804, 0.4823, 0.4279], ["Ge", 0.2772, 0.7821, 0.4321], ["Ge", 0.4972, 0.9829, 0.4289], ["Ge", 0.7641, 0.2758, 0.4341], ["Ge", 0.5038, 0.473, 0.4365], ["Ge", 0.7838, 0.8012, 0.4351], ["Ge", 0.3793, 0.124, 0.3868], ["Ge", 0.385, 0.6239, 0.3922], ["Ge", 0.872, 0.1202, 0.3908], ["Ge", 0.866, 0.6335, 0.391], ["Si", 0.1275, 0.3816, 0.3854], ["Si", 0.1247, 0.8779, 0.3877], ["Si", 0.6318, 0.3781, 0.3855], ["Si", 0.6357, 0.8772, 0.3859], ["Si", 0.2484, 0.0012, 0.3461], ["Si", 0.2539, 0.5059, 0.3465], ["Si", 0.7498, 0.0045, 0.3448], ["Si", 0.7507, 0.5056, 0.346], ["Ge", 0.0008, 0.2481, 0.3471], ["Ge", 0.0023, 0.7485, 0.3463], ["Ge", 0.505, 0.2515, 0.345], ["Ge", 0.5058, 0.7497, 0.3468], ["Ge", 0.1264, 0.1236, 0.3019], ["Ge", 0.3736, 0.3764, 0.3019], ["Ge", 0.1264, 0.6236, 0.3019], ["Ge", 0.3736, 0.8764, 0.3019], ["Ge", 0.6264, 0.1236, 0.3019], ["Ge", 0.8736, 0.3764, 0.3019], ["Ge", 0.6264, 0.6236, 0.3019], ["Ge", 0.8736, 0.8764, 0.3019], ["Ge", 0.0014, 0.9986, 0.2578], ["Ge", 0.2486, 0.2514, 0.2578], ["Ge", 0.0014, 0.4986, 0.2578], ["Ge", 0.2486, 0.7514, 0.2578], ["Ge", 0.5014, 0.9986, 0.2578], ["Ge", 0.7486, 0.2514, 0.2578], ["Ge", 0.5014, 0.4986, 0.2578], ["Ge", 0.7486, 0.7514, 0.2578], ["Ge", 0.3736, 0.1236, 0.2147], ["Ge", 0.3736, 0.6236, 0.2147], ["Ge", 0.8736, 0.1236, 0.2147], ["Ge", 0.8736, 0.6236, 0.2147], ["Si", 0.1264, 0.3764, 0.2146], ["Si", 0.1264, 0.8764, 0.2146], ["Si", 0.6264, 0.3764, 0.2146], ["Si", 0.6264, 0.8764, 0.2146], ["Si", 0.2486, 0.9986, 0.1725], ["Si", 0.2486, 0.4986, 0.1725], ["Si", 0.7486, 0.9986, 0.1725], ["Si", 0.7486, 0.4986, 0.1725], ["Ge", 0.0014, 0.2514, 0.1725], ["Ge", 0.0014, 0.7514, 0.1725], ["Ge", 0.5014, 0.2514, 0.1725], ["Ge", 0.5014, 0.7514, 0.1725], ["Ge", 0.1264, 0.1236, 0.1294], ["Ge", 0.3736, 0.3764, 0.1294], ["Ge", 0.1264, 0.6236, 0.1294], ["Ge", 0.3736, 0.8764, 0.1294], ["Ge", 0.6264, 0.1236, 0.1294], ["Ge", 0.8736, 0.3764, 0.1294], ["Ge", 0.6264, 0.6236, 0.1294], ["Ge", 0.8736, 0.8764, 0.1294], ["Ge", 0.9994, 0.005, 0.0844], ["Ge", 0.2467, 0.2517, 0.0845], ["Ge", 0.0072, 0.4964, 0.0858], ["Ge", 0.2458, 0.751, 0.0847], ["Ge", 0.5038, 0.9949, 0.0858], ["Ge", 0.7427, 0.2529, 0.0844], ["Ge", 0.4983, 0.502, 0.0821], ["Ge", 0.7431, 0.7512, 0.0879], ["Ge", 0.3737, 0.1152, 0.0442], ["Ge", 0.3534, 0.6155, 0.0374], ["Ge", 0.8654, 0.1258, 0.0406], ["Ge", 0.8689, 0.6245, 0.0486], ["Si", 0.1384, 0.3873, 0.0396], ["Si", 0.128, 0.8826, 0.0418], ["Si", 0.6241, 0.3752, 0.038], ["Si", 0.6261, 0.8698, 0.0422], ["Si", 0.2659, 0.9887, 0.9982], ["Si", 0.3105, 0.4631, 0.9833], ["Si", 0.7636, 0.9732, 0.0021], ["Si", 0.7757, 0.4869, 0.004], ["Ge", 0.9877, 0.2748, 0.003], ["Ge", 0.9753, 0.7695, 0.007], ["Ge", 0.4844, 0.2438, 0.9977], ["Ge", 0.4699, 0.7691, 0.999], ["O", 0.8777, 0.4884, 0.5799], ["O", 0.2141, 0.0972, 0.5419], ["Al", 0.1054, 0.6596, 0.5015], ["O", 0.6908, 0.097, 0.8857], ["O", 0.5782, 0.5073, 0.8983], ["Al", 0.9431, 0.4156, 0.8619], ["Al", 0.0684, 0.5114, 0.6871], ["Al", 0.498, 0.3992, 0.8649], ["O", 0.0066, 0.9045, 0.8861], ["O", 0.7189, 0.3203, 0.9268], ["Ca", 0.2537, 0.987, 0.7537], ["Al", 0.5273, 0.5539, 0.776], ["Al", 0.4655, 0.8007, 0.6954], ["Al", 0.5139, 0.0422, 0.6425], ["Al", 0.5966, 0.147, 0.5062], ["O", 0.0424, 0.5377, 0.4726], ["O", 0.6, 0.293, 0.8488], ["Al", 0.7223, 0.4705, 0.9193], ["O", 0.6434, 0.4708, 0.758], ["O", 0.7829, 0.8341, 0.5574], ["Al", 0.6823, 0.7121, 0.7008], ["O", 0.6844, 0.1104, 0.5516], ["Ca", 0.8772, 0.742, 0.9065], ["O", 0.0473, 0.6627, 0.881], ["Ca", 0.7305, 0.3018, 0.7895], ["O", 0.8583, 0.5127, 0.8958], ["Al", 0.9422, 0.8307, 0.5544], ["Al", 0.5707, 0.2612, 0.6739], ["O", 0.3927, 0.0507, 0.6071], ["O", 0.4919, 0.9668, 0.9012], ["Al", 0.7536, 0.041, 0.7545], ["O", 0.8778, 0.8933, 0.984], ["O", 0.3871, 0.5347, 0.7508], ["O", 0.3044, 0.4931, 0.6086], ["Ca", 0.3923, 0.5311, 0.6769], ["O", 0.22, 0.2113, 0.4698], ["Ca", 0.0099, 0.421, 0.5327], ["Al", 0.9344, 0.1045, 0.589], ["Al", 0.4882, 0.1027, 0.7485], ["O", 0.5825, 0.8337, 0.7293], ["O", 0.3585, 0.1878, 0.7561], ["Al", 0.2332, 0.4716, 0.8807], ["O", 0.577, 0.0311, 0.4706], ["Al", 0.0276, 0.1621, 0.7638], ["O", 0.4318, 0.9129, 0.6633], ["O", 0.4318, 0.4792, 0.5399], ["Ca", 0.2937, 0.2291, 0.6899], ["Ca", 0.9499, 0.9476, 0.8187], ["Al", 0.3639, 0.6143, 0.8371], ["O", 0.2571, 0.8383, 0.8953], ["Ca", 0.225, 0.6633, 0.7653], ["O", 0.1988, 0.4248, 0.6818], ["Al", 0.2984, 0.2133, 0.5157], ["O", 0.0444, 0.1446, 0.7096], ["Al", 0.7644, 0.9486, 0.6562], ["O", 0.4731, 0.5017, 0.8244], ["O", 0.6898, 0.2448, 0.4789], ["O", 0.982, 0.9828, 0.5534], ["O", 0.2447, 0.3286, 0.5466], ["O", 0.6299, 0.9527, 0.6265], ["O", 0.2207, 0.4682, 0.9438], ["O", 0.348, 0.3551, 0.8781], ["Al", 0.693, 0.9605, 0.5758], ["O", 0.2329, 0.5299, 0.8277], ["O", 0.0583, 0.5512, 0.7399], ["O", 0.6999, 0.7624, 0.477], ["O", 0.449, 0.3492, 0.6665], ["O", 0.6297, 0.3587, 0.5617], ["O", 0.3864, 0.3712, 0.4477], ["O", 0.7256, 0.5591, 0.9645], ["Ca", 0.2899, 0.3653, 0.786], ["Al", 0.9831, 0.6591, 0.8303], ["O", 0.0981, 0.0446, 0.7886], ["Ca", 0.0142, 0.0228, 0.9409], ["Ca", 0.0239, 0.5133, 0.9412], ["O", 0.0868, 0.7735, 0.815], ["O", 0.0835, 0.3086, 0.7759], ["Al", 0.3017, 0.9569, 0.6388], ["O", 0.5843, 0.7036, 0.7936], ["Al", 0.698, 0.2385, 0.5859], ["O", 0.0024, 0.7022, 0.9604], ["O", 0.8483, 0.2959, 0.851], ["O", 0.4835, 0.7421, 0.9421], ["O", 0.2182, 0.8498, 0.6151], ["O", 0.0881, 0.4008, 0.884], ["O", 0.0882, 0.6539, 0.6659], ["Al", 0.0673, 0.0723, 0.5211], ["O", 0.4987, 0.1763, 0.9493], ["Ca", 0.3898, 0.964, 0.5455], ["O", 0.2268, 0.7283, 0.4778], ["O", 0.9955, 0.7618, 0.5108], ["O", 0.7437, 0.926, 0.7937], ["O", 0.5943, 0.498, 0.4778], ["O", 0.3499, 0.7946, 0.7328], ["Al", 0.7445, 0.4571, 0.7163], ["O", 0.9744, 0.756, 0.5995], ["O", 0.6972, 0.3206, 0.694], ["O", 0.7561, 0.576, 0.6829], ["O", 0.9629, 0.507, 0.8169], ["Al", 0.0807, 0.0418, 0.6705], ["O", 0.3823, 0.8901, 0.4503], ["O", 0.0125, 0.2007, 0.5482], ["O", 0.8276, 0.0122, 0.6114], ["O", 0.5092, 0.1216, 0.6934], ["O", 0.4415, 0.5112, 0.9689], ["Al", 0.1477, 0.2163, 0.5841], ["O", 0.5341, 0.6704, 0.6791], ["Ca", 0.7906, 0.6465, 0.6082], ["O", 0.7734, 0.7975, 0.6658], ["O", 0.3403, 0.3187, 0.9876], ["O", 0.8851, 0.3699, 0.4497], ["Al", 0.9267, 0.3892, 0.6153], ["O", 0.1624, 0.5656, 0.5389], ["O", 0.033, 0.2243, 0.9544], ["Al", 0.2868, 0.489, 0.5545], ["Al", 0.2043, 0.3947, 0.6291], ["Al", 0.3875, 0.867, 0.9202], ["Al", 0.735, 0.7643, 0.7917], ["Ca", 0.9347, 0.7388, 0.7032], ["Al", 0.468, 0.8118, 0.7732], ["Al", 0.0881, 0.7847, 0.634], ["O", 0.9528, 0.4196, 0.6672], ["Ca", 0.2312, 0.2476, 0.9302], ["Al", 0.6624, 0.7666, 0.5294], ["O", 0.872, 0.133, 0.7723], ["O", 0.8426, 0.7343, 0.8323], ["Al", 0.9934, 0.4359, 0.7689], ["Ca", 0.5822, 0.024, 0.8328], ["O", 0.3661, 0.892, 0.9783], ["O", 0.2346, 0.0329, 0.6804], ["O", 0.258, 0.2492, 0.6223], ["O", 0.0304, 0.8939, 0.6717], ["O", 0.3663, 0.7462, 0.8111], ["O", 0.8454, 0.2482, 0.6079], ["Al", 0.7239, 0.2484, 0.8803], ["O", 0.6864, 0.0129, 0.9637], ["O", 0.7874, 0.7158, 0.7454], ["O", 0.8923, 0.4069, 0.9894], ["O", 0.4514, 0.9723, 0.7799], ["O", 0.5942, 0.1934, 0.625], ["Ca", 0.4377, 0.3113, 0.5919], ["O", 0.0373, 0.0347, 0.4711], ["O", 0.3505, 0.5953, 0.8906], ["O", 0.7766, 0.0351, 0.701], ["O", 0.0594, 0.1166, 0.6222], ["Ca", 0.8723, 0.2303, 0.689], ["Al", 0.4697, 0.5906, 0.925], ["Al", 0.584, 0.4906, 0.5338], ["O", 0.8631, 0.3898, 0.7453], ["Al", 0.1237, 0.8018, 0.8716], ["O", 0.6285, 0.1305, 0.7701], ["O", 0.5719, 0.8871, 0.5464], ["O", 0.4472, 0.1721, 0.5228], ["Al", 0.5901, 0.0672, 0.9263], ["O", 0.076, 0.3629, 0.6], ["O", 0.2086, 0.0528, 0.959], ["O", 0.6468, 0.6256, 0.551]]}, "definitions": "The barrier for holes is the channel's valence edge less the insulator's, and that for electrons is the insulator's conduction edge less the channel's. By our own rule, the glass's valence edge passes over one filled level for every 20 anions, which in oxides usually puts it 0.2 to 0.7 eV under the highest, and with nitrogen can put it further. Its conduction edge passes over up to as many empty levels that are spread over fewer than ten atoms.", "run_times": ["r²SCAN and HSE06 on the channel's crystal in our DFT code (8 atoms): 227 s on 16 vCPUs (AMD EPYC).", "melt, quench and vibrations of the glass with PET-MAD, 6 runs (120 atoms): 1,281 to 2,503 s each on 4 vCPUs (AMD EPYC, Intel Xeon).", "r²SCAN relaxation of the glass in our DFT code, 6 runs (120 atoms): 113 to 518 s each on 16 vCPUs (AMD EPYC, Intel Xeon).", "levels of the glass in our DFT code, once with HSE06 and twice with dielectric-dependent PBE0, 6 runs (120 atoms): 210 to 281 s each on 16 vCPUs (AMD EPYC).", "melt and quench of the insulator on the channel with PET-MAD, 10 runs (245 atoms): 531 to 1,505 s each on 16 vCPUs (AMD EPYC, Intel Xeon).", "r²SCAN relaxation of the stack in our DFT code, 10 runs (245 atoms): 160 to 1,078 s each on 16 vCPUs (AMD EPYC, Intel Xeon)."]}